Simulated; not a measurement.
{"film": "amorphous In–Ga–Zn oxide (In:Ga:Zn = 1:3:2)", "defect": "one H in an oxygen vacancy", "series": "Single H atoms in oxygen vacancies in amorphous In–Ga–Zn oxide (In:Ga:Zn = 1:3:2), from site to site", "method": "Plane-wave PAW DFT in our DFT code, at the one k-point (¼, ¼, ¼) and at the film's own fixed lattice. r²SCAN found the structures, with the middle of a smooth cutoff at 330 eV in the searches and then at 540 eV. HSE06, DD-PBE0 and HISS are single points at those structures, at 510 eV. DD-PBE0 has 1/ε∞ = 0.294 of exact exchange, by the film's calculated ε∞, and HISS is a double range-separated hybrid. An even number of electrons was relaxed without spin, and then tested for a lower magnetic state in r²SCAN, but in the hybrids only at saddles with a narrow gap. \"HSE06, relaxed\" is no single point, but has each structure converged again in HSE06. At each charge DFT relaxed starting structures about the site, and for a full shell that stayed there a learned potential proposed more. The lowest form at the site was taken, which needn't be the lowest in the cell. Where hops were searched, it then settled, step by step, into any lower minimum that it reaches with its electrons kept, either over less than 0.2 eV or, if that minimum is no hop away, by a way no higher than its lowest hop. Values are for the settled form unless they say otherwise. Only forms with the H on metal were searched, and a hydroxyl beside trapped electrons may lie lower. Further electrons count as the defect's if a metal within 4.2 Å of the H has a good share of them, so their trap may be a new bond beside it. Some starts at −1 moved metals or an O by 1 to 3 Å to make room for one, and how fast such a form arises is unknown. The learned potential followed up only the first round of those starts, and only where that gave a new or lower form. A formation energy has the Fermi level at the conduction edge, counts O from ½O₂ and H from ½H₂ at rest, and has Kumagai and Oba's correction for a charge's images. A level (q/q′) is the Fermi level at which those charges tie. Levels are counted from the same method's conduction edge in the perfect cell, with its atoms at rest, so a negative one is in the gap and a positive one in the band. That edge is at Γ, from a 2×2×2 mesh. Electrons that spread over more than a quarter of the atoms are the band's, and give no value. Atoms' shares and charges, lengths and harmonic wavenumbers are r²SCAN's. A free energy adds the ideal gas and three modes for each atom that comes or goes, and no other change in the film's vibrations or edges. To see whether the glass itself had relaxed, each full shell's form was undone, with any missing O put back in the best of up to 25 holes. A form one hop away wasn't, and may include such a gain. It's the end of one of the lowest few hops, and others may end lower. In, Ga and Zn count as bonded to O within 2.65, 2.35 and 2.5 Å, and to H within 2.45, 2.2 and 2.25. A bond to O is broken or made if it passes that by 0.15 Å on both sides. Coordinates are in Å from the O, the vacant site, the H or the middle of two H.", "film's_making": "The film is modelled by 8 cubic, periodic and stoichiometric cells of 168 atoms, with no surface and no hydrogen of their own. A learned potential cooled each from a melt, at 10 K/ps from 1,900 to 700 K, at no pressure. r²SCAN relaxed the cells to zero pressure, though a cube keeps a shear stress of about 1 GPa, and aged them: it put a vacancy (neutral, and +2) or a proton at each O, or a hydride beside each metal atom, relaxed, undid that and relaxed again, and kept any form that was over 0.04 eV lower with no O–O or metal–metal bond. A wider search can still find lower ones. A sputtered or ALD film isn't made so, and its structure may differ.", "known_errors": "At 34 sites r²SCAN's search was repeated with twice the effort and another seed. Of their 60 forms, 49 kept their energy within 0.05 eV. Seven came out lower, by up to 0.4 eV (about 30% of r²SCAN's gap), and four higher, by up to 0.75. Forms in five compositions were relaxed again in cells eight times as large, in r²SCAN at the lower cutoff and with no new search. Some bare vacancies then gave their electrons to the band, and fell by 0.4 to 1.5 eV (30% of r²SCAN's gap or more), so the small cell can hold forms that a film wouldn't. They were all three neutral ones whose filled level lay within 0.3 eV of the conduction edge, three of 13 from there to 0.7, and seven of nine at +1 within 0.6, but none of 13 deeper forms. With electrons kept at the defect, 39 levels moved by 0.05 eV (root mean square; 4% of that gap), and 81 formation energies by 0.06, but 20 others, in which more than five atoms move over 0.5 Å, by 0.18 (15%). At the same structures, 16 r²SCAN levels differed in VASP by 0.04 eV, and 40 formation energies by 0.07 (root mean squares; 3 and 5% of the gap). From each method's conduction edge, 29 levels lay on average 0.57 eV higher in r²SCAN than in the RPA with G₀W₀'s edge, and 0.40 higher in HSE06 (19 and 14% of G₀W₀'s gap). DD-PBE0's and HISS's differed from the RPA's by 2 and 5% of it (root mean squares), though their gaps are 17% wider. Those tests were made before starts that rearrange the film were added at −1. With about twice the starts, that form's energy then stayed within 0.05 eV at 11 of 16 sites, fell at two, by up to 0.7 eV (about half of r²SCAN's gap), and rose at three, by up to 0.5. In cells eight times as large, 20 forms with two electrons trapped beside one H were relaxed again too. Five of the nine whose filled level lay over r²SCAN's conduction edge or within 0.3 eV of it gave them to the band, but none of 11 deeper ones. With their electrons kept, their levels moved by 0.05 eV (root mean square; 3% of r²SCAN's gap). ", "lab_check": "We found no measured thermodynamic level or formation energy of this defect in an amorphous film, so those and their trends with composition are unchecked. In crystalline ZnO, r²SCAN makes H on an O site a shallow donor, as is observed. Five of hydrogen's harmonic wavenumbers in crystalline ZnO and In₂O₃ were 5.3% from measured ones in r²SCAN (root mean square, with the stretches' anharmonicity taken out), which just misses our bar of 5%. This defect's two were 8% low and 5% high. HSE06's gap of amorphous InGaZnO₄ is 21% under measured ones, and DD-PBE0's and HISS's are 8 to 9% over.", "cell": {"atoms": "In12 Ga36 Zn24 O96", "side_Å": 12.81, "film's_density_g/cm³": 5.48}, "site": "cell 2, site 167 (InGaZn), an O that was chosen at random, apart from its cell's others", "that_O_in_the_perfect_film": {"its_metals_(and_how_many_O_each_has)": "Ga at 1.84 Å (4 O), Zn at 1.89 Å (4 O), In at 2.16 Å (5 O)", "Bader_charge_e": -1.29, "electron's_potential_energy_over_the_mean_at_O_eV": 0.15, "atoms_within_3.5_Å_xyz": "O 0.00 0.00 0.00; Ga -1.71 0.65 -0.12; Zn 0.23 -1.77 -0.63; In 1.64 0.89 1.08; O -1.51 2.28 0.81; O 0.39 0.69 2.79; O -2.80 -0.89 0.25; O 1.74 -2.43 0.39; O -2.30 0.79 -1.87; O 2.53 1.69 -0.62; Zn 0.04 -1.25 2.98; O 0.60 -2.18 -2.63"}, "cell's_gap_eV": {"r²SCAN": 1.63, "HSE06": 2.78, "DD-PBE0": 3.92, "HISS": 3.7, "HSE06, relaxed": 2.83}, "calculated_static_permittivity_in_the_correction": 11.3, "charges": [{"charge": "+1", "starting_structures": "28", "hydrogen_is": "H on metal", "hydrogen": [{"nearest_O_Å": 2.756, "its_metals": "Zn at 1.66 Å (3 O), In at 2.07 Å (4 O)", "Bader_charge_e": -0.44}], "from_the_chosen_site_Å": 0.32, "film's_change": {"furthest_move": "Ga by 0.82 Å", "move_over_0.5_Å": "1 Ga", "bonds_made": "1 Ga–O"}, "atoms_within_3.5_Å_xyz": "H 0.00 0.00 0.00; Zn -0.06 -1.57 -0.54; In 1.42 1.00 1.12; O 1.43 -2.31 0.45; O 0.11 0.77 2.76; O 2.23 1.80 -0.60; O -1.68 2.29 0.80; Ga -2.80 1.02 -0.01; O -3.12 -0.81 0.28; O 0.28 -2.00 -2.54; Zn -0.23 -1.17 3.02; O -2.69 0.94 -1.83; O 3.05 -0.41 1.65", "H's_wavenumbers_cm⁻¹": [1411, 748, 594], "formation_energy_eV": {"r²SCAN": 3.3, "HSE06": 3.44, "DD-PBE0": 3.97, "HISS": 4.14, "HSE06, relaxed": 3.46}, "of_which_the_images'_correction_in_r²SCAN_eV": 0.11, "a_lower_form_one_hop_away": {"hop": "from H on metal to a hydroxyl", "barrier_in_r²SCAN_eV": 1.55, "formation_energy_eV": {"r²SCAN": 3.2, "HSE06": 3.24, "DD-PBE0": 3.8, "HISS": 4.06, "HSE06, relaxed": 3.27}}, "to_add_for_a_free_energy_eV": {"note": "Those two gases can't be in equilibrium together. In H₂, water sets a far lower potential for O, which wasn't calculated."}}, {"charge": "0", "starting_structures": "8, of which 5 gave electrons to the conduction band", "hydrogen_is": "H on metal", "hydrogen": [{"nearest_O_Å": 2.815, "its_metals": "Zn at 1.65 Å (3 O), In at 2.16 Å (4 O)", "Bader_charge_e": -0.42}], "trapped_electrons": {"of_the_highest_filled_level": "In with 4 O has 19% (and gains 0.50 e), Ga with 3 O has 17% (and gains 0.32 e)", "closest_of_those_metals": "In–Ga at 2.95 Å, against 3.55 in the perfect film"}, "from_the_chosen_site_Å": 0.32, "film's_change": {"furthest_move": "O by 2.11 Å", "move_over_0.5_Å": "8 O, 4 Ga and 3 Zn", "bonds_broken": "1 In–O, 4 Ga–O and 4 Zn–O", "bonds_made": "3 In–O, 4 Ga–O and 3 Zn–O"}, "trapped_electrons'_Kohn–Sham_level_eV": {"r²SCAN": -1.11, "HSE06": -1.83, "DD-PBE0": -2.87, "HISS": -2.52, "HSE06, relaxed": -1.73}, "formation_energy_eV": {"r²SCAN": 5.16, "HSE06": 5.26, "DD-PBE0": 5.3, "HISS": 5.59, "HSE06, relaxed": 5.25}}, {"charge": "−1", "starting_structures": "57, of which 25 gave electrons to the conduction band, 6 went to another place or bonding and 3 trapped their charge elsewhere in the film", "hydrogen_is": "H on metal", "hydrogen": [{"nearest_O_Å": 2.728, "its_metals": "Zn at 1.57 Å (3 O)", "Bader_charge_e": -0.43}], "trapped_electrons": {"of_the_highest_filled_level": "In with 3 O has 18% (and gains 0.71 e), Ga with 3 O has 16% (and gains 0.52 e)", "closest_of_those_metals": "In–Ga at 2.60 Å, against 3.55 in the perfect film"}, "from_the_chosen_site_Å": 0.5, "film's_change": {"furthest_move": "O by 2.15 Å", "move_over_0.5_Å": "8 O, 4 Ga and 3 Zn", "bonds_broken": "1 In–O, 4 Ga–O and 4 Zn–O", "bonds_made": "3 In–O, 4 Ga–O and 3 Zn–O"}, "atoms_within_3.5_Å_xyz": "H 0.00 0.00 0.00; Zn 0.27 -1.54 0.17; Ga -2.21 1.10 0.04; O -2.61 -0.70 0.38; In 2.11 1.47 1.14; O -1.34 2.43 0.99; O -2.17 1.07 -1.78; O 1.96 -2.26 0.74; O 0.91 0.93 2.82; O -0.78 -2.15 2.13; O -0.64 -3.06 -0.69; Zn 0.61 -1.00 3.02; Ga -2.40 -1.24 2.13", "H's_wavenumbers_cm⁻¹": [1672, 595, 494], "trapped_electrons'_Kohn–Sham_level_eV": {"r²SCAN": -1.16, "HSE06": -1.93, "DD-PBE0": -2.96, "HISS": -2.59, "HSE06, relaxed": -1.96}, "formation_energy_eV": {"r²SCAN": 4.34, "HSE06": 4.06, "DD-PBE0": 3.61, "HISS": 3.94, "HSE06, relaxed": 4.03}, "of_which_the_images'_correction_in_r²SCAN_eV": 0.08, "to_add_for_a_free_energy_eV": {"note": "Those two gases can't be in equilibrium together. In H₂, water sets a far lower potential for O, which wasn't calculated."}}], "level_(+1/−1)_from_the_conduction_edge_eV": {"r²SCAN": 0.52, "HSE06": 0.31, "DD-PBE0": -0.18, "HISS": -0.1, "HSE06, relaxed": 0.29}, "that_level_with_the_lower_forms_one_hop_away_eV": {"r²SCAN": 0.57, "HSE06": 0.41, "DD-PBE0": -0.1, "HISS": -0.06, "HSE06, relaxed": 0.38}, "stable_charge_at_the_conduction_edge,_before_any_hop": {"r²SCAN": "+1", "HSE06": "+1", "DD-PBE0": "−1", "HISS": "−1", "HSE06, relaxed": "+1"}, "those_methods_agree_on_it": false, "notes": ["At charge −1, the film doesn't go back once the defect is undone, but in r²SCAN stays 1.29 eV over where it began."], "note_on_the_runs": "A run of rough relaxations has up to four, with the time of all and the steps of the longest.", "run_times": ["rough r²SCAN relaxations of a search, in our DFT code, 13 runs (168 atoms): 31 to 502 s each on 8 vCPUs (AMD EPYC).", "relaxations with a learned potential, and not DFT, 2 runs (168 atoms): 6 to 9 s each on one shared H100.", "rough r²SCAN relaxations of a search, in our DFT code, 28 runs (168 atoms): 159 to 2,707 s each on 4 vCPUs (AMD EPYC, Intel Xeon).", "r²SCAN relaxation and single point, in our DFT code, 5 runs (168 atoms): 171 to 476 s each on 8 vCPUs (AMD EPYC, Intel Xeon).", "single points in HSE06, DD-PBE0, HISS, with the search for lower states, in our DFT code, 2 runs (168 atoms): 39 to 41 s each on one H200.", "HSE06 relaxation and single point, in our DFT code (168 atoms): 21 s on one H200.", "r²SCAN force constants by finite differences, in our DFT code, 3 runs (168 atoms): 196 to 602 s each on 8 vCPUs (AMD EPYC, Intel Xeon).", "single points in HSE06, DD-PBE0, HISS, with the search for lower states, in our DFT code, 2 runs (168 atoms): 43 to 170 s each on one H100.", "HSE06 relaxation and single point, in our DFT code, 3 runs (168 atoms): 20 to 69 s each on one H100.", "the molecule O₂ in each method, in our DFT code (2 atoms): 68 s on one H200.", "the molecule H₂ in each method, in our DFT code (2 atoms): 68 s on one H200.", "single points in r²SCAN, HSE06, DD-PBE0, HISS, with the search for lower states, in our DFT code (168 atoms): 127 s on one H200.", "single points in HSE06, with the search for lower states, in our DFT code (168 atoms): 43 s on one H200."]}